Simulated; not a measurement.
{"series": "Loss of H from MHF2 as a radical, in the gas", "what_changes": "the central atom, M", "about": "These values are gathered from the members' own records, and the series may have further members that aren't given here. A pair of members is compared in the methods that have both. The methods disagree on it if two put it in opposite orders, each by more than any stated margin, and it's otherwise too close to tell if one is within that margin. Signs are counted likewise. A percentage is null where the mean size is within the margin. Agreement between methods doesn't show that they're right.", "quantities": [{"quantity": "the reaction's enthalpy at 298 K, in kJ/mol", "methods_and_checks": ["Single points, in Gaussian bases, on PBE0-D3(BJ) structures, with shared vibrational and spin–orbit terms. CCSD(T) is in a triple-zeta basis, with MP2's correction to quadruple zeta. A member may never have been made. The check that follows covers only the members that are marked as within it. On 36 measured main-group bond enthalpies (nearly all to H, halogens or alkyls, and none of them to Ga or In), ωB97M-V is off by a mean of 10 kJ/mol (3.1%), and passes the marks that were set beforehand."], "members": [{"member": "BHF2", "ωB97M-V": 458.3, "PBE0-D3(BJ)": 435.2, "r²SCAN-D4": 431.7, "ωB97M(2)": 454.3, "CCSD(T)": 455.2}, {"member": "AlHF2", "ωB97M-V": 365.7, "PBE0-D3(BJ)": 339.2, "r²SCAN-D4": 342.0, "ωB97M(2)": 355.3, "CCSD(T)": 360.9}, {"member": "GaHF2", "ωB97M-V": 334.8, "PBE0-D3(BJ)": 321.7, "r²SCAN-D4": 324.5, "ωB97M(2)": 334.6, "CCSD(T)": 342.6}, {"member": "InHF2", "ωB97M-V": 291.6, "PBE0-D3(BJ)": 275.0, "r²SCAN-D4": 276.0, "ωB97M(2)": 287.6, "CCSD(T)": 291.2}, {"member": "NHF2", "ωB97M-V": 308.0, "PBE0-D3(BJ)": 290.3, "r²SCAN-D4": 283.8, "ωB97M(2)": 306.3, "CCSD(T)": 309.5}], "agreement": {"margin": 4.0, "all methods": {"on_each_member's_sign": {"agree": 5, "disagree": 0}, "on_each_pair's_order": {"agree": 10, "disagree": 0}}, "PBE0-D3(BJ) against ωB97M-V": {"on_each_member's_sign": {"agree": 5, "disagree": 0}, "on_each_pair's_order": {"agree": 10, "disagree": 0}, "mean_difference": -19.4, "mean_absolute_difference_as_percent_of_the_mean_size": 5.5, "mean_absolute_difference_in_changes_between_members_as_percent_of_their_mean_size": 8.5}, "r²SCAN-D4 against ωB97M-V": {"on_each_member's_sign": {"agree": 5, "disagree": 0}, "on_each_pair's_order": {"agree": 10, "disagree": 0}, "mean_difference": -20.1, "mean_absolute_difference_as_percent_of_the_mean_size": 5.7, "mean_absolute_difference_in_changes_between_members_as_percent_of_their_mean_size": 10.5}, "ωB97M(2) against ωB97M-V": {"on_each_member's_sign": {"agree": 5, "disagree": 0}, "on_each_pair's_order": {"agree": 10, "disagree": 0}, "mean_difference": -4.06, "mean_absolute_difference_as_percent_of_the_mean_size": 1.2, "mean_absolute_difference_in_changes_between_members_as_percent_of_their_mean_size": 5.8}, "CCSD(T) against ωB97M-V": {"on_each_member's_sign": {"agree": 5, "disagree": 0}, "on_each_pair's_order": {"agree": 10, "disagree": 0}, "mean_difference": 0.2, "mean_absolute_difference_as_percent_of_the_mean_size": 1.0, "mean_absolute_difference_in_changes_between_members_as_percent_of_their_mean_size": 7.6}}}, {"quantity": "the length of the bond that breaks, in Å", "methods_and_checks": ["Relaxed in PBE0-D3(BJ), in the DFT code. On 33 measured gas-phase bond lengths, PBE0-D3(BJ) is off by a mean of 0.009 Å (0.5%), and passes the marks that were set beforehand."], "members": [{"member": "BHF2", "PBE0-D3(BJ)": 1.19}, {"member": "AlHF2", "PBE0-D3(BJ)": 1.557}, {"member": "GaHF2", "PBE0-D3(BJ)": 1.519}, {"member": "InHF2", "PBE0-D3(BJ)": 1.682}, {"member": "NHF2", "PBE0-D3(BJ)": 1.026}]}]}